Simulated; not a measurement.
{"formula": "HoMoB4", "space_group": "Pbam", "property": "large polarons", "method": {"name": "r²SCAN, by Fröhlich's model and Feynman's solution of it, from the band masses, the Born charges and the vibrations at Γ", "program": "our DFT code", "known_error": "In our tests on six simple semiconductors and halides, the electrons' coupling lay within 20% of the value that follows from measurements in five (listed by Devreese, arXiv:cond-mat/0004497) and was half of it in CuCl (whose measured phonon we took from memory), and holes, edges of d or f bands and compounds of Pb, Bi or Po weren't tested; none of those tests used our PAW files with 4f in the core."}, "notes": ["With 4f held in the core, the band edges are those of the other electrons, and the real crystal may have a 4f level between them.", "Masses are in electron masses, at the polar phonons' energy from each band edge, and α is the Fröhlich coupling. The model leaves out short-range forces, which can trap a carrier whatever its α.", "Here k is in the reciprocal vectors of the cell that is given.", "The remaining notes are on the crystal's structure and ground state.", "Ho is calculated as trivalent, with its 4f electrons held in the core, so their moment and levels are left out. Its PAW file is pslibrary's, regenerated with an added f projector that was set by agreement with VASP.", "In an intermetallic compound, boride, carbide or silicide of a transition metal, the gap in r²SCAN can be too wide as well as too narrow."], "caution": "Some of these results are doubtful; see the notes after them.", "values": {"electron_frohlich_coupling": 0.085, "electron_polaron_binding_meV": 2.3, "electron_polaron_mass_m_e": 0.48, "hole_frohlich_coupling": null, "hole_polaron_binding_meV": null, "hole_polaron_mass_m_e": null, "mean_longitudinal_polar_phonon_meV": 27}, "structure": {"cell": {"a": 6.003, "b": 11.597, "c": 3.609}, "sites": [["Ho", "4g", 0.1274, 0.1494, 0], ["Mo", "4g", 0.129, 0.4168, 0], ["B", "4h", 0.0238, 0.6937, 0.5], ["B", "4h", 0.1142, 0.5476, 0.5], ["B", "4h", 0.1333, 0.9682, 0.5], ["B", "4h", 0.2132, 0.8139, 0.5]], "relaxed_in": "r²SCAN", "starting_structure": "a calculated one from the Materials Project"}, "ground_state": {"method": "r²SCAN", "program": "our DFT code", "energy_above_hull_meV_per_atom": 0, "magnetic_order_without_4f_moments": "none"}, "notes_on_the_results": {"notes": ["ε∞ is 30.54 and ε₀ is 36.5, and 1/ε∞ − 1/ε₀, as a mean over directions, is 0.00532. The longitudinal polar modes that screen most lie between 23 and 48 meV.", "Electrons, at a point near k = (0.38, 0, 0.1): the conductivity mass is 0.47, and α uses ⟨√m⟩² = 0.50. Summed over the polar modes, α is 0.09, and with a mean phonon of 27 meV the length √(ħ/2mω) is 16.7 Å. The polaron is bound by 2.3 meV, and its mass is 0.48. By direction and band, the masses run from about 0.30 to 0.92 or more, so one mass stands for them only roughly. Another valley at a point near k = (0, 0, 0.25), 0.07 eV further from the gap, is left out.", "Holes, at a point near k = (0.27, 0, 0): the conductivity mass is 0.38, and α uses ⟨√m⟩² = 0.41. Summed over the polar modes, α is 0.08, and with a mean phonon of 27 meV the length √(ħ/2mω) is 18.3 Å. The polaron is bound by 2.1 meV, and its mass is 0.38. With the band's anisotropy, the coupling is taken to add to the polaron's mass as α = 0.09 would in a round band. By direction and band, the masses run from about 0.25 to 1.1 or more, so one mass stands for them only roughly. None of these numbers for the holes counts as a value, since in r²SCAN another valley at a point near k = (0.45, 0.29, 0), or a flat stretch of the band, lies within 0.05 eV of their edge, and the model leaves that out.", "With so narrow a calculated gap, ε∞ and a light band's mass can be far off, and the polarons' values with them."]}, "run_times": {"this_property": ["Our DFT code, r²SCAN DFPT Γ-point phonons, permittivity and Born charges with their ground state (24 atoms, 162 k-points, 320-point k-mesh for the field's response in a reduced basis): 4.2 min on one H100 GPU.", "Our DFT code, r²SCAN DFPT permittivity and Born charges with their ground state (24 atoms, 616 k-points, 9,504-point k-mesh for the field's response in a reduced basis): 21 min on 32 vCPUs (Intel Xeon).", "Our DFT code, r²SCAN single point with band energies, 6 runs (24 atoms, 135 k-points): from 4 s (bands at 7 k-points) to 22 s (bands at 197 k-points) on 16 vCPUs, summing to 56 s.", "Our DFT code, r²SCAN single point with band energies, 4 runs (24 atoms, 135 k-points): from 21 s (bands at 1 k-point) to 22 s (bands at 4 k-points) on 4 vCPUs (Intel Xeon), summing to 87 s.", "Together these used 12 vCPU-hours and 4.2 min of an H100."]}}